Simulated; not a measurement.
{"formula": "Na5Nd4Si4O16F", "space_group": "I-4", "property": "point defect", "of": {"defect": "P on Si's site"}, "method": {"name": "DD-RSH-CAM supercell at one k-point, with the atoms held where r²SCAN left them after a search in PBEsol, and corrected for its size", "program": "VASP 6.6.1, with our DFT code for the band gap and the permittivities, and pydefect 0.10.1 for the correction", "known_error": "Seventeen donors' levels were 0.19 eV from measured ones on average, but the six deeper than 0.1 eV were 0.4 off and the worst 1.7."}, "notes": ["Charges from +1 to −1 were calculated, in a supercell of 90 atoms whose images lie 11.8 Å apart. There, at one mean-value k-point, away from Γ, VASP relaxed twelve defect structures with PBEsol, and then, with r²SCAN, the best at each charge that the defect held. A relaxation stops, often at its first step in the second functional, once it is predicted to gain under 4 meV more in the first or 8 meV in the second, and that gain is counted. One that runs out of steps may have up to 50 meV left. The size correction (after Kumagai and Oba) uses a static permittivity of 10.3 to 16.3 by axis.", "Only the nearest neighbours are listed, so longer bonds may be left out.", "In our tests on nine oxides of Zn, Cd or main-group metals, DD-RSH-CAM's gap was always wider than the measured one, by 0.7 eV on average. So this gap may be too wide, and levels may lie nearer one edge or both than is given.", "The remaining notes are on the crystal's structure and ground state.", "Nd is calculated as trivalent, with its 4f electrons held in the core, so their moment and levels are left out. Its PAW file is pslibrary's, regenerated with an added f projector that was set by agreement with VASP.", "The gap in r²SCAN is usually too narrow, but the 4f levels that are left out, above all Pr's and Tb's, can really lie inside a wide gap, and make the real one narrower still."], "caution": "Some of these results are doubtful; see the notes after them.", "values": {"host_band_gap_eV": 8.44, "stable_charges": [1, -1], "transition_levels": [{"charges": "+1/-1", "above_valence_band_eV": 7.29, "below_conduction_band_eV": 1.15}]}, "structure": {"cell": {"a": 11.922, "c": 5.483}, "sites": [["Na", "2a", 0, 0, 0], ["Na", "8g", 0.0887, 0.3944, 0.4849], ["Nd", "8g", 0.1171, 0.8159, 0.4788], ["Si", "8g", 0.1016, 0.2476, 0.9905], ["O", "8g", 0.0362, 0.2155, 0.7396], ["O", "8g", 0.0464, 0.184, 0.2231], ["O", "8g", 0.106, 0.3835, 0.0293], ["O", "8g", 0.2021, 0.7697, 0.0532], ["F", "2b", 0, 0, 0.5]], "relaxed_in": "r²SCAN", "starting_structure": "a calculated one from the Materials Project"}, "ground_state": {"method": "r²SCAN", "program": "our DFT code", "energy_above_hull_meV_per_atom": 0, "magnetic_order_without_4f_moments": "none"}, "notes_on_the_results": {"notes": ["VASP then ran DD-RSH-CAM on four of the defect's structures and on the perfect cell, with the atoms held. Those are the states that were stable in r²SCAN or might become so, and the hybrid hasn't tested any other charge. The valence-band top is the perfect cell's highest level, moved by r²SCAN's step from its k-point to the true top, and the gap of 8.4 eV is DD-RSH-CAM's by our DFT code. The 4f electrons of Nd are held in the core, so any band edge, level or trapping that they would bring is left out. DD-RSH-CAM's share of exact exchange falls from 100% at short range to 33% at long range, which is the inverse of the crystal's electronic permittivity, and is half way between at 0.4 Å.", "As the Fermi level rises through the gap, the defect's charge goes from +1 to −1. (+1/−1) lies 7.29 eV above the valence-band top and 1.15 eV below the conduction-band bottom. It takes more than one electron at once (negative U), and there the charge 0 lies 1.00 eV higher.", "Counting from the valence-band top, the study from r²SCAN's energies, in HSE06's gap of 6.3 eV, has (+1/0) at 5.47 eV; (0/−1) at 5.56 eV. That puts (+1/0) 0.85 eV and (0/−1) 0.77 eV below HSE06's conduction-band bottom. That study's energy at a charge of 0 isn't plain r²SCAN's, whose self-interaction tends to spread a carrier. The trapped electron's energy is taken from its orbital, as calculated in the same structure without that carrier. Not all of that study's levels are settled.", "At a charge of +1, it has 4 O at 1.54 Å, where Si had 4 O at 1.63 Å. At a charge of −1, it has 3 O at 1.55 to 1.62 Å, where Si had 4 O at 1.63 Å (of which 1 O is now 2.75 Å away), and lies 0.5 Å off the site, and 2 O atoms have moved 0.7 to 0.9 Å off their sites.", "At a charge of −1, DD-RSH-CAM leaves a force of 1.1 eV/Å, net of any in the perfect cell, on an atom, so that state might gain up to some tenths of an eV by relaxing. With self-interaction taken out, the study in r²SCAN traps an electron 0.85 eV from the conduction-band bottom, at a charge of 0. Methods can differ by half an eV or more on such a carrier, even on one structure."]}, "run_times": {"this_property": ["Our DFT code, r²SCAN DFPT permittivity and Born charges with their ground state (30 atoms, 24 k-points): 2.1 min on 16 vCPUs (AMD EPYC).", "Our DFT code, RPA@r²SCAN dielectric matrix at one q-point with its ground state (30 atoms, 3 k-points, 1,626 empty bands, 150 eV screening cutoff): 94 s on 16 vCPUs (AMD EPYC).", "Our DFT code, DD-RSH-CAM single point (30 atoms, 24 k-points): 76 s on 16 vCPUs (AMD EPYC).", "Our DFT code, DD-RSH-CAM's screened stand-in single point with band energies (30 atoms, 24 k-points, bands at 1 k-point): 3.0 min on 16 vCPUs (AMD EPYC).", "Our DFT code, r²SCAN single point (30 atoms, 24 k-points): 17 s on 4 vCPUs (AMD EPYC).", "Our DFT code, HSE06 single point with band energies (30 atoms, 24 k-points, bands at 1 k-point): 2.0 min on 16 vCPUs (AMD EPYC).", "Our DFT code, r²SCAN single point with band energies (30 atoms, 81 k-points, bands at 4 k-points): 13 s on 16 vCPUs (AMD EPYC).", "Our DFT code, r²SCAN DFPT Γ-point phonons, permittivity and Born charges with their ground state (30 atoms, 24 k-points): 16 min on 16 vCPUs (AMD EPYC).", "pydefect, finite-size charge corrections, 20 runs: 2 to 3 s each on 4 vCPUs (AMD EPYC), summing to 48 s.", "Its runs, timed or not, include those on the perfect crystal, and the semilocal search for the defect's structures."]}}